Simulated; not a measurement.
{"formula": "Sr2Zr3O8", "space_group": "C2/m", "property": "point defect", "of": {"defect": "F on O's site", "site": ["O", "8j", 0.1037, 0.2163, 0.8916]}, "method": {"name": "HSE06 supercell at one k-point, with the atoms held where r²SCAN left them after a search in PBEsol, and corrected for its size", "program": "VASP 6.6.1, with our DFT code for the band gap and the permittivities, and pydefect 0.10.1 for the correction"}, "notes": ["Charges from +1 to −1 were calculated, in a supercell of 65 atoms whose images lie 10.0 Å apart. There, at one mean-value k-point, away from Γ, VASP relaxed twelve defect structures with PBEsol, and then, with r²SCAN, the best at each charge that the defect held. A relaxation stops, often at its first step in the second functional, once it is predicted to gain under 4 meV more in the first or 8 meV in the second, and that gain is counted. One that runs out of steps may have up to 50 meV left. The size correction (after Kumagai and Oba) uses a static permittivity of 9.8 to 19.8 by axis. Of three sites it is on the one that is lowest at a charge of +1, by 0.02 and 0.19 eV in PBEsol. Its other charges were started only there, and on another site its levels may differ.", "Only the nearest neighbours are listed, so longer bonds may be left out.", "The remaining notes are on the crystal's structure and ground state.", "The gap in r²SCAN is typically 20 to 30% too narrow, by our tests."], "caution": "Some of these results are doubtful; see the notes after them.", "structure": {"cell": {"a": 11.857, "b": 6.581, "c": 5.492, "beta": 110.93}, "sites": [["Sr", "4i", 0.2801, 0, 0.842], ["Zr", "2a", 0, 0, 0], ["Zr", "4h", 0, 0.2631, 0.5], ["O", "4i", 0.0966, 0, 0.4079], ["O", "4i", 0.3972, 0, 0.5465], ["O", "8j", 0.1037, 0.2163, 0.8916]], "relaxed_in": "r²SCAN", "starting_structure": "a guess, made by putting other elements into a structure that a learned potential had relaxed, and scaling its cell"}, "values": {"host_band_gap_eV": 5.5, "stable_charges": [1, 0], "further_charges_may_be_stable": true, "transition_levels": [{"charges": "+1/0", "above_valence_band_eV": null, "below_conduction_band_eV": null}]}, "ground_state": {"method": "r²SCAN", "program": "our DFT code", "energy_above_hull_meV_per_atom": 62, "magnetic_order": "none"}, "notes_on_the_results": {"notes": ["VASP then ran HSE06 on two of the defect's structures and on the perfect cell, with the atoms held. Those are the states that were stable in r²SCAN or might become so, and the hybrid hasn't tested any other charge. The valence-band top is the perfect cell's highest level, moved by r²SCAN's step from its k-point to the true top, and the gap of 5.5 eV is HSE06's by our DFT code.", "As the Fermi level rises through the gap, the defect's charge goes from +1 to 0. (+1/0) isn't settled: at a charge of 0, the study in r²SCAN, with self-interaction taken out, traps its electron, and the hybrid binds it less than that study does, and by under 0.6 eV if at all, on a structure from that study. It isn't known whether the defect can turn negative.", "Counting from the valence-band top, the study from r²SCAN's energies, in the same gap, has (+1/0) at 4.78 eV. That study's energy at a charge of 0 isn't plain r²SCAN's, whose self-interaction tends to spread a carrier. The trapped electron's energy is taken from its orbital, as calculated in the same structure without that carrier.", "At a charge of +1, it has 2 Zr at 2.27 to 2.31 Å, 2 Sr at 2.49 to 2.68 Å and 1 O at 2.77 Å, where O had 2 Zr at 2.09 Å, 2 Sr at 2.47 to 2.62 Å and 1 O at 2.75 Å.", "With self-interaction taken out, the study in r²SCAN traps an electron 0.73 eV from the conduction-band bottom, at a charge of 0. Methods can differ by half an eV or more on such a carrier, even on one structure.", "At a charge of −1 the extra electrons spread widely from each of the search's usual starting structures that settled in PBEsol, whose conduction band lies too low. So four distorted starting structures were relaxed again at a k-point where that band lies 0.18 eV higher. None gave a settled structure with those electrons localised in the gap. A DX centre isn't ruled out.", "These further numbers aren't settled. A state at a charge of 0 isn't counted, since a carrier is bound less than in r²SCAN with its self-interaction taken out. If it is counted, then by HSE06's own states, at +1 and 0, (+1/0) lies 0.28 eV below the conduction-band bottom.", "No starting structure put a second electron into the first one's distortion, so a state with two may lie lower than any here, which would deepen its level or add one.", "HSE06 often makes so wide a gap too narrow, by a few tenths of an eV or, in the widest, by over 2 eV, so levels may lie further from one edge or both than is given, and one just inside the true gap may be missed."], "on_the_method": {"known_error": "Twenty donors' levels were 0.13 eV from measured ones on average, but the eight deeper than 0.1 eV were 0.3 off and the worst 1.2."}}, "run_times": {"this_property": ["Our DFT code, r²SCAN single point (13 atoms, 48 k-points): 6 s on 4 vCPUs (AMD EPYC).", "Our DFT code, HSE06 single point with band energies (13 atoms, 30 k-points, bands at 6 k-points): 82 s on 16 vCPUs (AMD EPYC).", "Our DFT code, r²SCAN single point with band energies (13 atoms, 100 k-points, bands at 4 k-points): 10 s on 4 vCPUs (AMD EPYC).", "Our DFT code, r²SCAN DFPT Γ-point phonons, permittivity and Born charges with their ground state (13 atoms, 48 k-points, further k-points of its own for the field's response): 20 s on 16 vCPUs (AMD EPYC).", "pydefect, finite-size charge corrections, 16 runs: 2 to 4 s each on 4 vCPUs (AMD EPYC), summing to 35 s.", "Its runs, timed or not, include those on the perfect crystal, and the semilocal search for the defect's structures."]}}